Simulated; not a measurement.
{"formula": "Pr4Bi3", "space_group": "I-43d", "property": "magnetic moments under pressure", "method": {"name": "r²SCAN+rVV10, from cells of slightly less and more volume with the shape and atoms relaxed, at 0 K", "program": "our DFT code", "known_error": "In our tests of r²SCAN on three strongly magnetic metals, the net moment's fall with pressure was within 12% of the measured one in two of them, but three times too small in YFe₂, and in 29 crystals whose d ln m/d ln V was 1 or more, another meta-GGA found no magnetic order in half, and typically differed by a factor of two in the rest; none of those tests used our PAW files with 4f in the core."}, "notes": ["The values leave out spin–orbit coupling.", "The remaining notes are on the crystal's structure and ground state.", "Pr is calculated as trivalent, with its 4f electrons held in the core, so their moment and levels are left out. Its PAW file is pslibrary's, regenerated with an added f projector that was set by agreement with VASP.", "The ground state's values with spin–orbit coupling are our DFT code's without it, plus the changes that VASP finds in r²SCAN, since our DFT code can't add it with our PAW files that hold 4f electrons in the core."], "caution": "Some of these results are doubtful; see the notes after them.", "structure": {"cell": {"a": 9.72}, "sites": [["Pr", "16c", 0.0708, 0.0708, 0.0708], ["Bi", "12a", 0.375, 0, 0.25]], "relaxed_in": "r²SCAN+rVV10", "starting_structure": "a calculated one from the Materials Project"}, "values": {"log_moment_slope_with_log_volume": 4.51, "hydrostatic_bulk_modulus_GPa": 55.1}, "ground_state": {"method": "r²SCAN+rVV10", "program": "our DFT code", "energy_above_hull_meV_per_atom": 23, "magnetic_order_without_4f_moments": "ferromagnetic"}, "notes_on_the_results": {"notes": ["With 2% less and more volume (steps of 0.02 in ln V), and the shape and atoms relaxed, in the same magnetic order, the pressure changes by +1.14 and −1.07 GPa, which is a bulk modulus of 55.1 GPa.", "The integral of the spin density's size, which is 0.37 μB per atom, changes by −11.15% when squeezed and by +6.87% when stretched, so d ln m/d ln V is 4.51. The net moment changes by −0.260 and +0.155 μB per formula unit.", "Its elastic constants didn't settle whether the structure is mechanically stable, and these results are for it with its symmetry kept.", "The remaining notes are on the crystal's structure and ground state.", "DFT often gives a metal weak moments, outside its 4f shells, that the real one lacks, so this one's may not be real."]}, "run_times": {"this_property": ["Our DFT code, r²SCAN+rVV10 relaxation in a fixed cell, 3 runs (14 atoms, 6×6×6 k-mesh, spin-polarised): from 40 s (2 steps) to 59 s (3 steps) on 16 vCPUs (AMD EPYC), summing to 2.5 min."]}}